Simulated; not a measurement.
{"formula": "YScO2S", "space_group": "P2_1/m", "property": "orbital make-up of the electronic states", "method": {"name": "r²SCAN, with Löwdin's projections of the states", "program": "our DFT code", "known_error": "In our tests on 61 crystals, our DFT code and VASP agreed within 0.05 eV on a centre and 1 point on a share nine times in ten, but another choice of orbitals often changes a share by 10 to 60% of itself, and typically moves a centre by 0.1 eV, or by 0.3 for an early metal's d and 0.7 for a metal's p."}, "notes": ["Our DFT code projects the states on free atoms' orbitals, made orthogonal by Löwdin's method, and our own script averages over energy, so counts and shares are approximate.", "A shell's centre is the mean energy of the middle 80% of its filled states, over all its element's atoms, and its marks are the means around their 10% and 90% points. Its count includes its share of the bonds, so a formally empty shell has one too.", "What a shell has below the lowest energy that is counted, as in the 2s bands of N, O and F, is left out, so its count can be short.", "Energies are from the valence-band top, and states are counted down to −12 eV. A shell may have gaps between its marks, so its centre is a mean and needn't be a level. Weight in a distant band can pull a mark far out, and the centre too.", "The shares of the highest filled and the lowest empty state are means over any states that are degenerate with them. Those within 0.3 eV can differ, since a flatter band nearby can outweigh that state.", "The rest of the states lies in shells that aren't named, such as most elements' outer s, or in no orbital, as between the atoms. Most metals' empty p shells aren't projected on, so their neighbours' counts and shares take in part of that weight.", "The d shells of Y and Sc are wide enough to take in part of the neighbours' states, so their weight in the filled states can be too high.", "The remaining notes are on the crystal's structure and ground state.", "The gap in r²SCAN is typically 20 to 30% too narrow, by our tests."], "structure": {"cell": {"a": 6.339, "b": 3.925, "c": 7.295, "beta": 113.56}, "sites": [["Y", "2e", 0.1925, 0.25, 0.4417], ["Sc", "2e", 0.1609, 0.25, 0.9396], ["O", "2e", 0.9591, 0.25, 0.0985], ["O", "2e", 0.9935, 0.25, 0.6365], ["S", "2e", 0.5216, 0.25, 0.268]], "relaxed_in": "r²SCAN", "starting_structure": "a calculated one from the Alexandria database"}, "values": {"filled_shells": {"Y 4d": {"electrons_per_atom": 1.4, "centre_eV": -2.99, "lower_mark_eV": -7.2, "upper_mark_eV": -1.0}, "Sc 3d": {"electrons_per_atom": 1.3, "centre_eV": -3.1, "lower_mark_eV": -4.7, "upper_mark_eV": -1.2}, "O 2p": {"electrons_per_atom": 4.9, "centre_eV": -3.0, "lower_mark_eV": -4.2, "upper_mark_eV": -1.5}, "S 3p": {"electrons_per_atom": 4.9, "centre_eV": -1.22, "lower_mark_eV": -2.7, "upper_mark_eV": -0.5}}, "shares_within_0.3_eV_of_the_valence_band_top_percent": {"S 3p": 84, "O 2p": 7, "Y 4d": 6, "Sc 3d": 2, "the rest": 1}, "shares_within_0.3_eV_of_the_conduction_band_bottom_percent": {"Y 4d": 40, "Sc 3d": 39, "O 2p": 6, "S 3p": 1, "the rest": 13}, "shares_of_the_highest_filled_state_percent": {"S 3p": 86, "O 2p": 7, "Y 4d": 5, "Sc 3d": 1, "the rest": 1}, "shares_of_the_lowest_empty_state_percent": {"Y 4d": 43, "Sc 3d": 36, "O 2p": 6, "S 3p": 1, "the rest": 15}}, "ground_state": {"method": "r²SCAN", "program": "our DFT code", "energy_above_hull_meV_per_atom": 51, "magnetic_order": "none"}, "run_times": {"this_property": ["Our DFT code, r²SCAN single point with density of states (10 atoms, 140 k-points, 1,260-point k-mesh for the density of states): 18 s on 16 vCPUs (AMD EPYC)."]}}